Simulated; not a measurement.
{"series": "About 7.5 foreign atoms per nm² between two crystals of Mo-terminated Mo3Si(001)", "what_changes": "their element", "about": "These values are gathered from the members' own records, and the series may have further members that aren't given here. A pair of members is compared in the methods that have both. The methods disagree on it if two put it in opposite orders, each by more than any stated margin, and it's otherwise too close to tell if one is within that margin. Signs are counted likewise. A percentage is null where the mean size is within the margin. Agreement between methods doesn't show that they're right.", "quantities": [{"quantity": "the specific resistance at 300 K, in fΩ m²", "methods_and_checks": ["Landauer transmission at zero bias between perfect leads, by plane-wave DFT, with every method on one structure. The value is 1/G − (1/G₁ + 1/G₂)/2, where G₁ and G₂ are the ballistic conductances of the two leads alone. A join with foreign atoms is in the lowest form that was found with the conductors' faces free to rearrange, and not as a process would leave it. Leads of one conductor are aligned or twinned, so their clean join has no ordinary grain boundary and little or no resistance, whereas two conductors' has its own. Its values can differ twofold between nearly tied forms, or between repeats. This method missed its lab check. On sharp joins of 27 pairs of elemental metals, the main method differed from the resistances measured in cold, mostly sputtered multilayers by a factor of 1.8 on average, with 16 too high, and several off by over threefold. A magnet counted by a quarter of the sum of its two spins' resistances. Without the 4 pairs that mix most in those samples the mean factor was 1.6. Where two pairs' measurements differ by over 75%, it ordered them rightly 83% of the time. Through a layer of h-BN it was many orders of magnitude under the one measurement, whose transferred sheet may not have been in clean contact. We found no usable measurement for a conducting liner, a residue or a compound's join."], "members": [{"member": "Cl", "note": "It has 7.0 per nm². From the bottom up, the repeat's layers of atoms around the Cl are 3 Mo / 6 Mo + 3 Si / 2 Mo / 3 Cl + 3 Mo + 1 Si / 1 Cl / 4 Mo + 2 Si + 1 Cl / 3 Mo / 6 Mo + 3 Si / 3 Mo, with 1.1, 1.5, 0.9, 0.8, 1.3, 1.0, 1.3 and 1.1 Å between their mean heights. The plane there that the fewest bonds between the leads' atoms cross has 19% as many as in the lower crystal, counting a bond as fading from 2.81 to 3.14 Å. In r²SCAN, PBEsol and LAK: a crystal's potential in the slab strays from its bulk's by over 0.15 eV somewhere, so the slab may be too short. Other forms, in r²SCAN: 2.5 (0.14 J/m² higher).", "r²SCAN": 2.31, "PBEsol": 2.23, "LAK": 2.4}, {"member": "F", "note": "It has 7.0 per nm². From the bottom up, the repeat's layers of atoms around the F are 6 Mo + 3 Si / 3 Mo / 6 Mo + 3 Si / 7 Mo + 2 F + 2 Si (over 1.2 Å) / 5 Mo + 3 F + 2 Si (over 1.2 Å) / 3 Mo / 6 Mo + 3 Si / 3 Mo, with 1.3, 1.1, 2.1, 2.1, 1.2, 1.4 and 1.1 Å between their mean heights. The plane there that the fewest bonds between the leads' atoms cross has 35% as many as in the lower crystal, counting a bond as fading from 2.81 to 3.14 Å. In r²SCAN, PBEsol and LAK: a crystal's potential in the slab strays from its bulk's by over 0.15 eV somewhere, so the slab may be too short. Other forms, in r²SCAN: 1.92 (0.01 J/m² higher) and 1.89 (0.01 J/m² higher).", "r²SCAN": 2.01, "PBEsol": 2.01, "LAK": 2.0}, {"member": "O", "note": "It has 7.0 per nm². From the bottom up, the repeat's layers of atoms around the O are 6 Mo + 3 Si / 3 Mo / 6 Mo + 3 Si / 4 O + 3 Mo / 6 Mo + 3 Si + 1 O / 3 Mo / 6 Mo + 3 Si / 3 Mo, with 1.3, 1.1, 1.5, 1.5, 1.2, 1.3 and 1.2 Å between their mean heights. The plane there that the fewest bonds between the leads' atoms cross has 44% as many as in the lower crystal, counting a bond as fading from 2.81 to 3.14 Å. In r²SCAN, PBEsol and LAK: a crystal's potential in the slab strays from its bulk's by over 0.15 eV somewhere, so the slab may be too short. Other forms, in r²SCAN: 1.5 (0.02 J/m² higher) and 1.41 (0.02 J/m² higher).", "r²SCAN": 1.51, "PBEsol": 1.51, "LAK": 1.52}], "agreement": {"margin": 0.02, "all methods": {"on_each_member's_sign": {"agree": 3, "disagree": 0}, "on_each_pair's_order": {"agree": 3, "disagree": 0}}, "PBEsol against r²SCAN": {"on_each_member's_sign": {"agree": 3, "disagree": 0}, "on_each_pair's_order": {"agree": 3, "disagree": 0}, "mean_difference": -0.0267, "mean_absolute_difference_as_percent_of_the_mean_size": 1.4, "mean_absolute_difference_in_changes_between_members_as_percent_of_their_mean_size": 10.0}, "LAK against r²SCAN": {"on_each_member's_sign": {"agree": 3, "disagree": 0}, "on_each_pair's_order": {"agree": 3, "disagree": 0}, "mean_difference": 0.03, "mean_absolute_difference_as_percent_of_the_mean_size": 1.9, "mean_absolute_difference_in_changes_between_members_as_percent_of_their_mean_size": 12.5}}}, {"quantity": "the least work of separation that was found, with the foreign atoms free to take either face, in J/m²", "methods_and_checks": ["Plane-wave DFT, at 0 K, with the other methods as single points. A join with foreign atoms is in the lowest form that was found with the conductors' faces free to rearrange, and not as a process would leave it. Leads of one conductor are aligned or twinned, so their clean join has no ordinary grain boundary and little or no resistance, whereas two conductors' has its own. Its values can differ twofold between nearly tied forms, or between repeats. The work of separation is the least that was found for a cut at the join, with the foreign atoms free to take any place on either face, so a fast crack may need more. The leads' atoms only relax after each such move, though that can rebuild a face. None comes from or goes to the bulk on parting, so the faces keep any vacancies of the join. Works of adhesion missed our lab check, on 12 similar pairs, nearly all with Cu. Clean cells at 0 K differed from the measurements, most of which were made hot, by 99% of their size on average (10 too high)."], "members": [{"member": "Cl", "note": "It has 7.0 per nm². From the bottom up, the repeat's layers of atoms around the Cl are 3 Mo / 6 Mo + 3 Si / 2 Mo / 3 Cl + 3 Mo + 1 Si / 1 Cl / 4 Mo + 2 Si + 1 Cl / 3 Mo / 6 Mo + 3 Si / 3 Mo, with 1.1, 1.5, 0.9, 0.8, 1.3, 1.0, 1.3 and 1.1 Å between their mean heights. The plane there that the fewest bonds between the leads' atoms cross has 19% as many as in the lower crystal, counting a bond as fading from 2.81 to 3.14 Å.", "r²SCAN": 1.49, "PBEsol": 1.79, "RPBE": 0.93}, {"member": "F", "note": "It has 7.0 per nm². From the bottom up, the repeat's layers of atoms around the F are 6 Mo + 3 Si / 3 Mo / 6 Mo + 3 Si / 7 Mo + 2 F + 2 Si (over 1.2 Å) / 5 Mo + 3 F + 2 Si (over 1.2 Å) / 3 Mo / 6 Mo + 3 Si / 3 Mo, with 1.3, 1.1, 2.1, 2.1, 1.2, 1.4 and 1.1 Å between their mean heights. The plane there that the fewest bonds between the leads' atoms cross has 35% as many as in the lower crystal, counting a bond as fading from 2.81 to 3.14 Å.", "r²SCAN": 2.24, "PBEsol": 2.41, "RPBE": 1.49}, {"member": "O", "note": "It has 7.0 per nm². From the bottom up, the repeat's layers of atoms around the O are 6 Mo + 3 Si / 3 Mo / 6 Mo + 3 Si / 4 O + 3 Mo / 6 Mo + 3 Si + 1 O / 3 Mo / 6 Mo + 3 Si / 3 Mo, with 1.3, 1.1, 1.5, 1.5, 1.2, 1.3 and 1.2 Å between their mean heights. The plane there that the fewest bonds between the leads' atoms cross has 44% as many as in the lower crystal, counting a bond as fading from 2.81 to 3.14 Å.", "r²SCAN": 2.26, "PBEsol": 2.5, "RPBE": 1.54}], "agreement": {"margin": 0.05, "all methods": {"on_each_member's_sign": {"agree": 3, "disagree": 0}, "on_each_pair's_order": {"agree": 2, "disagree": 0, "too_close_to_tell": 1}}, "PBEsol against r²SCAN": {"on_each_member's_sign": {"agree": 3, "disagree": 0}, "on_each_pair's_order": {"agree": 2, "disagree": 0, "too_close_to_tell": 1}, "mean_difference": 0.237, "mean_absolute_difference_as_percent_of_the_mean_size": 11.9, "mean_absolute_difference_in_changes_between_members_as_percent_of_their_mean_size": 16.9}, "RPBE against r²SCAN": {"on_each_member's_sign": {"agree": 3, "disagree": 0}, "on_each_pair's_order": {"agree": 2, "disagree": 0, "too_close_to_tell": 1}, "mean_difference": -0.677, "mean_absolute_difference_as_percent_of_the_mean_size": 33.9, "mean_absolute_difference_in_changes_between_members_as_percent_of_their_mean_size": 24.7}}}]}